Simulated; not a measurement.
{"formula": "Ba2PdCrO6", "space_group": "P-3m1", "property": "magnetic ground state among collinear orders", "method": {"name": "r²SCAN", "program": "dft", "known_error": "On insulators without a U in our tests, it told rightly whether a magnet has a net moment or is an antiferromagnet in 124 of 135, missed measured ordered moments by 0.4 μB on average, and gave an order to 9 of 22 that really have none. Its competing phases and elements may have used any of our builds. Put on one zero, their energies agreed within 0.13 meV per atom in nine of ten, but about one magnetic run in fifty ended in another state."}, "notes": ["The moments are spins alone, and a site's is that within a sphere whose radius is about 0.4 of its atom's shortest bond."], "caution": "Some of these results are doubtful; see the notes after them.", "structure": {"cell": {"a": 5.739, "c": 4.968}, "sites": [["Ba", "2d", "1/3", "2/3", 0.2452], ["Pd", "1a", 0, 0, 0], ["Cr", "1b", 0, 0, 0.5], ["O", "6i", 0.1531, 0.8469, 0.7377]], "relaxed_in": "r²SCAN", "starting_structure": "a calculated one from the Alexandria database"}, "values": {"magnetic_order": "ferromagnetic", "kind_of_order_is_decided_in_this_method": false, "net_moment_μB_per_formula_unit": 2.0, "magnetisation_T": 0.16, "site_moments_μB": {"Cr": 1.61}, "list_of_orders": [{"order": "parallel spins", "energy_meV_per_magnetic_atom": 0}, {"order": "spins opposed in none of the Cr–Cr pairs at 4.97 Å and 2/3 at 5.74 Å", "energy_meV_per_magnetic_atom": 0.1}, {"order": "spins opposed in all of the Cr–Cr pairs at 4.97 Å and 2/3 at 5.74 Å", "energy_meV_per_magnetic_atom": 2.6}, {"order": "spins opposed in all of the Cr–Cr pairs at 4.97 Å and none at 5.74 Å", "energy_meV_per_magnetic_atom": 3.2}]}, "ground_state": {"method": "r²SCAN", "program": "dft", "energy_above_hull_meV_per_atom": 160}, "notes_on_the_results": {"notes": ["By their coarse meshes of k-points, the list's energies can be several meV off.", "In a separate calculation of its elastic constants at 0 K, a strain lowered the structure's energy, so it came out mechanically unstable. These values are for it undistorted.", "The magnetic order is undecided, since the lowest states are too close to rank with confidence. One of them has opposed spins and no net moment, and the values are for another.", "This is the lowest state found from nine collinear starts. The list's distances and energies, per Cr, are from rougher runs with fewer k-points, on the structure relaxed from parallel spins. With the full k-points, and relaxed only where that promised a gain, the best other state lies 0.1 meV per Cr higher. The gap depends on the order: in r²SCAN and on the same k-points, another state, with opposed spins and no net moment, has a gap that is 0.11 eV wider. The list leaves out the state without moments, which lies at +1263.", "Without a U, the gap in r²SCAN of a compound with moments on an open d shell can be several times too narrow."]}}